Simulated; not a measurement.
{"material": "VIr₃ on N-terminated diamond(001)", "family": "contacts to diamond", "design": {"semiconductor": "diamond", "face": "(001)", "contact": "VIr3", "termination": "N"}, "name": "VIr₃ on N-terminated diamond(001)", "semiconductor": "diamond", "semiconductor_face": "(001)", "contact": "VIr3", "contact_structure": "relaxed from COD 1538096", "contact_space_group": "Pm-3m", "spin": "none, so any magnetic order is left out", "terminating_element": "N", "segregated_element": null, "method": "Periodic cells of alternating semiconductor and contact, each with two interfaces and its own orientation of the contact, which takes the strain. The learned potential PET-MAD chose each cell's endings and arrangement. Our DFT code then relaxed all but the semiconductor's middle in r²SCAN (PAW, 480 eV). A barrier joins r²SCAN's Fermi level to the bulk's HSE06 band edges through the electrostatic potential in that middle, with spin–orbit coupling in the valence edge. It and the interface energy are means of the cell's two interfaces. The interface energy is against the bulk semiconductor and the strained contact, whose strain energy is the learned potential's, at the chemical potentials given, which are in the middle of any range that is left free, and against the pure element for any added atoms. That with no reservoir has each cell at the potentials that favour it least, of those that the two crystals allow. A relaxation has settled once its forces are under 0.12 eV/Å and the next step promises under 0.03 eV, or once they are under 0.35 eV/Å and two steps have gained under 0.03 eV.", "check_against_measurements": {"summary": "This method failed its comparison with measurements on such contacts. Against published hole barriers of 38 contacts on bare or terminated diamond, it was 0.62 eV off (root mean square), and 0.31 eV too high on average. The difference between two contacts or terminations was 0.66 eV off, which ties with the 0.67 eV of predicting none. Compounds and interface energies are unchecked. That comparison came before terminated faces were made to keep their order, and a rerun of most of those cases was no better. The calculated gap is 5.30 eV, against a measured 5.47 (as quoted by Baumann and Nemanich, Journal of Applied Physics 83, 2072, 1998). So these values are this method's, and aren't known to be a real contact's.", "properties": {}}, "notes": ["every interface is clean and at 0 K; the search lets the outer 3 to 4 Å of each crystal mix, which for a reactive metal can take up most or all of the contact, as that may be only 11 Å thick", "the search is short and can miss the lowest arrangement, and the barriers have no image lowering or band bending", "the k-mesh is shifted to leave out the zone's centre, so states at a band's very edge aren't sampled; a negative barrier means that the Fermi level lies in the band, and its size is rough", "VASP supplied the band edges' small steps from the k-mesh to the true extrema, and the spin–orbit shift", "each face has one terminating atom for each of its outer atoms, and the search favoured arrangements that keep that layer on it under the contact"], "electron_barrier_eV": 3.22, "hole_barrier_eV": 2.08, "hse06_band_gap_eV": 5.3, "interface_energy_J_per_m2": 4.17, "interface_energy_with_no_reservoir_J_per_m2": 4.55, "values_are": "means over the cells", "cells_without_a_result": 0, "barrier_standard_error_eV": 0.12, "barrier_standard_error_is": "from the 0.17 eV by which such a contact's cells usually scatter", "chemical_potentials_against_the_elements_eV": {"C": 0.0, "V": -1.07, "Ir": -0.36}, "cells": [{"contact_face": "(100)", "contact_strains_percent": [-0.9, -0.9], "area_angstrom2": 57.1, "formula": "C180Ir40N18V16", "electron_barrier_eV": 3.28, "hole_barrier_eV": 2.01, "interface_energy_J_per_m2": 4.52, "k_mesh": [4, 4, 1], "largest_force_eV_per_angstrom": 0.233, "relaxation_settled": true, "thickest_mixed_layer_angstrom": 0.0, "contact_atoms": 56, "contact_atoms_over_3.6_angstrom_from_the_semiconductors": 40, "structure_from_the_learned_potential": {"lattice_angstrom": [[7.553, 0.0, 0.0], [0.0, 7.553, 0.0], [-1.263, 3.776, 33.537]], "species": ["Ir", "Ir", "Ir", "Ir", "Ir", "Ir", "Ir", "Ir", "V", "V", "Ir", "Ir", "Ir", "V", "V", "Ir", "N", "N", "N", "N", "N", "N", "N", "N", "N", "C", "C", "C", "C", "C", "C", "C", "C", "C", "C", "C", "C", "C", "C", "C", "C", "C", "C", "C", "C", "C", "C", "C", "C", "C", "C", "C", "C", "C", "C", "C", "C", "C", "C", "C", "C", "C", "C", "C", "C", "C", "C", "C", "C", "C", "C", "C", "C", "C", "C", "C", "C", "C", "C", "C", "C", "C", "C", "C", "C", "C", "C", "C", "C", "C", "C", "C", "C", "C", "C", "C", "C", "C", "C", "C", "C", "C", "C", "C", "C", "C", "C", "C", "C", "C", "C", "C", "C", "C", "C", "C", "C", "C", "C", "C", "C", "C", "C", "C", "C", "C", "C", "C", "C", "C", "C", "C", "C", "C", "C", "C", "C", "C", "C", "C", "C", "C", "C", "C", "C", "C", "C", "C", "C", "C", "C", "C", "C", "C", "C", "C", "C", "C", "C", "C", "C", "C", "C", "C", "C", "C", "C", "C", "C", "C", "C", "C", "C", "C", "C", "C", "C", "C", "C", "C", "C", "C", "C", "C", "C", "C", "C", "C", "C", "C", "C", "C", "C", "C", "C", "C", "C", "C", "C", "C", "C", "C", "C", "C", "C", "N", "N", "N", "N", "N", "N", "N", "N", "N", "Ir", "V", "V", "Ir", "Ir", "Ir", "V", "V", "Ir", "Ir", "Ir", "Ir", "Ir", "Ir", "Ir", "Ir", "V", "V", "V", "V", "Ir", "Ir", "Ir", "Ir", "Ir", "Ir", "Ir", "Ir", "Ir", "Ir", "Ir", "Ir", "V", "V", "V", "V", "Ir", "Ir", "Ir", "Ir"], "cartesian_positions_angstrom": [[3.781, 6.331, -14.437], [0.004, 6.309, -14.296], [3.782, 2.546, -14.274], [7.557, 2.557, -14.299], [1.931, 4.448, -14.224], [5.63, 4.448, -14.22], [1.861, 0.659, -14.135], [5.7, 0.657, -14.134], [2.15, 2.6, -12.461], [5.414, 2.597, -12.46], [0.007, 4.35, -12.45], [3.78, 0.187, -12.244], [3.778, 4.945, -12.243], [6.03, 6.427, -12.222], [1.529, 6.427, -12.224], [7.559, 1.215, -11.906], [7.557, 6.89, -11.108], [5.082, 0.002, -10.646], [2.475, 0.007, -10.65], [5.064, 5.093, -10.645], [2.488, 5.09, -10.648], [2.476, 2.553, -10.596], [5.075, 2.554, -10.597], [7.553, 4.827, -10.527], [7.554, 2.551, -10.422], [7.557, 6.131, -9.87], [5.054, 1.276, -9.809], [2.493, 1.275, -9.805], [2.497, 3.796, -9.788], [5.054, 3.797, -9.793], [5.012, 6.305, -9.78], [2.539, 6.305, -9.784], [7.554, 1.42, -9.715], [7.556, 3.74, -9.703], [6.295, 6.283, -8.922], [1.262, 6.285, -8.916], [3.773, 1.267, -8.914], [3.777, 3.808, -8.902], [1.267, 1.242, -8.889], [6.285, 1.243, -8.896], [3.775, 6.312, -8.883], [1.275, 3.77, -8.837], [6.278, 3.768, -8.845], [6.299, -0.008, -8.027], [1.248, 7.545, -8.019], [3.78, 2.527, -8.023], [3.784, 7.566, -8.009], [6.287, 5.034, -8.0], [1.258, 5.036, -7.995], [3.788, 5.051, -8.003], [1.269, 2.509, -7.984], [6.278, 2.508, -7.983], [5.042, 7.554, -7.115], [2.52, 7.553, -7.126], [5.038, 5.037, -7.103], [7.547, 7.549, -7.124], [2.524, 5.038, -7.119], [5.026, 2.522, -7.106], [-0.006, 5.036, -7.109], [2.524, 2.523, -7.118], [-0.002, 2.518, -7.108], [5.03, 3.78, -6.212], [2.517, 1.261, -6.239], [5.033, 1.262, -6.226], [5.026, 6.294, -6.224], [7.553, 3.777, -6.218], [7.557, 1.258, -6.232], [2.522, 3.782, -6.221], [7.559, 6.293, -6.226], [2.517, 6.296, -6.235], [1.261, 3.774, -5.333], [3.773, 3.781, -5.329], [6.292, 6.298, -5.344], [6.294, 3.775, -5.334], [3.77, 1.256, -5.344], [1.261, 1.259, -5.343], [1.266, 6.296, -5.338], [6.298, 1.255, -5.343], [3.768, 6.298, -5.337], [3.779, 2.516, -4.451], [1.257, 5.038, -4.452], [1.261, 7.555, -4.452], [6.292, 2.514, -4.45], [6.296, 5.037, -4.453], [3.776, 5.04, -4.447], [6.294, 7.552, -4.451], [1.261, 2.513, -4.447], [3.775, 7.557, -4.451], [0.0, 0.0, -3.561], [0.0, 2.518, -3.561], [0.0, 5.036, -3.561], [2.518, 0.0, -3.561], [2.518, 2.518, -3.561], [2.518, 5.036, -3.561], [5.036, 0.0, -3.561], [5.036, 2.518, -3.561], [5.036, 5.036, -3.561], [0.0, 1.259, -2.67], [0.0, 3.777, -2.67], [0.0, 6.294, -2.67], [2.518, 1.259, -2.67], [2.518, 3.777, -2.67], [2.518, 6.294, -2.67], [5.036, 1.259, -2.67], [5.036, 3.777, -2.67], [5.036, 6.294, -2.67], [1.259, 6.294, -1.78], [1.259, 1.259, -1.78], [1.259, 3.777, -1.78], [3.777, 6.294, -1.78], [3.777, 1.259, -1.78], [3.777, 3.777, -1.78], [6.294, 6.294, -1.78], [6.294, 1.259, -1.78], [6.294, 3.777, -1.78], [1.259, 7.553, -0.89], [1.259, 2.518, -0.89], [1.259, 5.036, -0.89], [3.777, 7.553, -0.89], [3.777, 2.518, -0.89], [3.777, 5.036, -0.89], [6.294, 7.553, -0.89], [6.294, 2.518, -0.89], [6.294, 5.036, -0.89], [2.518, 5.036, 0.0], [2.518, 0.0, 0.0], [2.518, 2.518, 0.0], [5.036, 5.036, 0.0], [5.036, 0.0, 0.0], [5.036, 2.518, 0.0], [7.553, 5.036, 0.0], [7.553, 0.0, 0.0], [7.553, 2.518, 0.0], [2.518, 6.294, 0.89], [2.518, 1.259, 0.89], [2.518, 3.777, 0.89], [5.036, 6.294, 0.89], [5.036, 1.259, 0.89], [5.036, 3.777, 0.89], [7.553, 6.294, 0.89], [7.553, 1.259, 0.89], [7.553, 3.777, 0.89], [3.777, 3.777, 1.78], [3.777, 6.294, 1.78], [3.777, 1.259, 1.78], [6.294, 3.777, 1.78], [6.294, 6.294, 1.78], [6.294, 1.259, 1.78], [1.259, 3.777, 1.78], [1.259, 6.294, 1.78], [1.259, 1.259, 1.78], [3.777, 5.036, 2.67], [3.777, 7.553, 2.67], [3.777, 2.518, 2.67], [6.294, 5.036, 2.67], [6.294, 7.553, 2.67], [6.294, 2.518, 2.67], [1.259, 5.036, 2.67], [1.259, 7.553, 2.67], [1.259, 2.518, 2.67], [5.036, 2.518, 3.561], [5.036, 5.036, 3.561], [5.036, 0.0, 3.561], [7.553, 2.518, 3.561], [7.553, 5.036, 3.561], [7.553, 0.0, 3.561], [2.518, 2.518, 3.561], [2.518, 5.036, 3.561], [2.518, 0.0, 3.561], [2.514, 6.29, 4.44], [-0.004, 6.291, 4.445], [5.044, 6.292, 4.448], [5.036, 1.261, 4.444], [7.55, 1.263, 4.447], [2.511, 1.265, 4.448], [7.556, 3.776, 4.454], [5.026, 3.775, 4.453], [2.516, 3.774, 4.458], [3.788, 6.284, 5.313], [1.242, 6.287, 5.319], [3.778, 1.263, 5.324], [6.301, 6.301, 5.355], [1.25, 1.262, 5.338], [6.292, 1.267, 5.337], [6.291, 3.786, 5.336], [3.765, 3.77, 5.358], [1.265, 3.769, 5.358], [3.788, 7.55, 6.166], [1.243, -0.008, 6.178], [6.29, 2.533, 6.216], [3.78, 5.021, 6.229], [6.29, 0.025, 6.24], [1.253, 5.022, 6.228], [6.297, 5.037, 6.248], [3.774, 2.507, 6.255], [1.257, 2.513, 6.26], [2.518, 7.522, 7.044], [2.518, 5.196, 7.061], [5.056, 2.536, 7.118], [7.527, 2.535, 7.114], [5.004, 0.022, 7.126], [0.02, 0.021, 7.128], [0.024, 5.058, 7.141], [5.013, 5.058, 7.138], [2.517, 2.362, 7.212], [2.519, 6.331, 7.765], [2.515, 1.06, 7.867], [4.996, 6.331, 7.934], [0.037, 6.33, 7.933], [5.01, 1.319, 7.978], [0.02, 1.321, 7.978], [4.995, 3.789, 7.986], [0.04, 3.785, 7.984], [2.517, 3.115, 8.451], [2.514, 4.981, 9.235], [0.99, 2.651, 9.561], [4.043, 2.652, 9.561], [6.291, 1.172, 9.578], [6.293, 3.964, 9.582], [2.52, 0.576, 9.789], [0.375, 6.375, 9.792], [4.663, 6.376, 9.795], [0.662, 4.429, 11.468], [4.372, 4.433, 11.472], [0.589, 0.671, 11.554], [4.446, 0.668, 11.559], [2.517, 6.331, 11.632], [6.295, 6.319, 11.606], [2.519, 2.528, 11.636], [6.293, 2.554, 11.773], [4.326, 6.336, 13.517], [4.469, 2.557, 13.54], [0.714, 6.336, 13.518], [0.57, 2.556, 13.539], [6.292, 0.592, 13.524], [6.292, 4.513, 13.489], [2.514, 0.703, 13.514], [2.513, 4.382, 13.498], [6.293, 6.331, 15.488], [6.294, 2.556, 15.405], [2.517, 6.33, 15.386], [2.516, 2.556, 15.468], [4.405, 0.665, 15.436], [4.406, 4.443, 15.436], [0.628, 0.664, 15.437], [0.628, 4.444, 15.438], [4.492, 6.337, 17.356], [4.345, 2.557, 17.334], [0.549, 6.337, 17.355], [0.695, 2.558, 17.335], [6.291, 0.705, 17.359], [6.29, 4.381, 17.377], [2.515, 0.593, 17.349], [2.515, 4.512, 17.386]]}, "structure_relaxed_in_r2scan": {"lattice_angstrom": [[7.553, 0.0, 0.0], [0.0, 7.553, 0.0], [-1.26, 3.776, 33.581]], "species": ["Ir", "Ir", "Ir", "Ir", "Ir", "Ir", "Ir", "Ir", "V", "V", "Ir", "Ir", "Ir", "V", "V", "Ir", "N", "N", "N", "N", "N", "N", "N", "N", "N", "C", "C", "C", "C", "C", "C", "C", "C", "C", "C", "C", "C", "C", "C", "C", "C", "C", "C", "C", "C", "C", "C", "C", "C", "C", "C", "C", "C", "C", "C", "C", "C", "C", "C", "C", "C", "C", "C", "C", "C", "C", "C", "C", "C", "C", "C", "C", "C", "C", "C", "C", "C", "C", "C", "C", "C", "C", "C", "C", "C", "C", "C", "C", "C", "C", "C", "C", "C", "C", "C", "C", "C", "C", "C", "C", "C", "C", "C", "C", "C", "C", "C", "C", "C", "C", "C", "C", "C", "C", "C", "C", "C", "C", "C", "C", "C", "C", "C", "C", "C", "C", "C", "C", "C", "C", "C", "C", "C", "C", "C", "C", "C", "C", "C", "C", "C", "C", "C", "C", "C", "C", "C", "C", "C", "C", "C", "C", "C", "C", "C", "C", "C", "C", "C", "C", "C", "C", "C", "C", "C", "C", "C", "C", "C", "C", "C", "C", "C", "C", "C", "C", "C", "C", "C", "C", "C", "C", "C", "C", "C", "C", "C", "C", "C", "C", "C", "C", "C", "C", "C", "C", "C", "C", "C", "C", "C", "C", "C", "C", "C", "N", "N", "N", "N", "N", "N", "N", "N", "N", "Ir", "V", "V", "Ir", "Ir", "Ir", "V", "V", "Ir", "Ir", "Ir", "Ir", "Ir", "Ir", "Ir", "Ir", "V", "V", "V", "V", "Ir", "Ir", "Ir", "Ir", "Ir", "Ir", "Ir", "Ir", "Ir", "Ir", "Ir", "Ir", "V", "V", "V", "V", "Ir", "Ir", "Ir", "Ir"], "cartesian_positions_angstrom": [[3.776, 6.299, -14.447], [-0.0, 6.272, -14.324], [3.776, 2.478, -14.371], [7.553, 2.532, -14.373], [1.942, 4.401, -14.227], [5.61, 4.401, -14.227], [1.836, 0.623, -14.132], [5.717, 0.623, -14.132], [2.203, 2.547, -12.457], [5.35, 2.547, -12.457], [-0.0, 4.315, -12.486], [3.777, 0.212, -12.264], [3.776, 4.928, -12.237], [6.007, 6.388, -12.288], [1.546, 6.388, -12.289], [7.553, 1.267, -11.896], [7.553, 6.87, -11.204], [5.073, -0.002, -10.657], [2.479, -0.001, -10.66], [5.064, 5.084, -10.648], [2.488, 5.083, -10.648], [2.487, 2.546, -10.599], [5.066, 2.547, -10.599], [7.553, 4.835, -10.555], [7.554, 2.538, -10.422], [7.555, 6.14, -9.919], [5.054, 1.276, -9.813], [2.499, 1.275, -9.814], [2.499, 3.793, -9.798], [5.055, 3.793, -9.8], [5.008, 6.303, -9.793], [2.544, 6.304, -9.795], [7.556, 1.395, -9.718], [7.552, 3.746, -9.725], [6.297, 6.285, -8.95], [1.258, 6.284, -8.948], [3.774, 1.262, -8.923], [3.778, 3.798, -8.907], [1.265, 1.247, -8.897], [6.292, 1.246, -8.901], [3.776, 6.308, -8.895], [1.269, 3.773, -8.857], [6.283, 3.769, -8.856], [6.303, -0.012, -8.039], [1.249, 7.54, -8.036], [3.778, 2.523, -8.023], [3.78, 7.561, -8.019], [6.293, 5.04, -8.014], [1.257, 5.04, -8.009], [3.78, 5.047, -8.008], [1.268, 2.515, -7.991], [6.282, 2.51, -7.99], [5.041, 7.549, -7.13], [2.517, 7.553, -7.135], [5.038, 5.042, -7.117], [7.551, 7.546, -7.133], [2.52, 5.042, -7.122], [5.031, 2.518, -7.112], [-0.004, 5.04, -7.119], [2.522, 2.515, -7.117], [-0.001, 2.512, -7.109], [5.033, 3.781, -6.226], [2.52, 1.254, -6.233], [5.035, 1.254, -6.233], [5.033, 6.296, -6.23], [7.558, 3.775, -6.228], [7.551, 1.252, -6.229], [2.516, 3.78, -6.233], [7.554, 6.294, -6.232], [2.518, 6.3, -6.236], [1.262, 3.777, -5.336], [3.772, 3.782, -5.342], [6.294, 6.294, -5.341], [6.297, 3.778, -5.343], [3.778, 1.26, -5.342], [1.26, 1.256, -5.341], [1.26, 6.295, -5.342], [6.292, 1.256, -5.339], [3.774, 6.298, -5.339], [3.777, 2.523, -4.452], [1.259, 5.038, -4.45], [1.26, 7.552, -4.451], [6.294, 2.52, -4.451], [6.294, 5.034, -4.451], [3.776, 5.037, -4.45], [6.295, 7.552, -4.45], [1.259, 2.516, -4.45], [3.776, 7.558, -4.451], [0.0, 0.0, -3.561], [0.0, 2.518, -3.561], [0.0, 5.036, -3.561], [2.518, 0.0, -3.561], [2.518, 2.518, -3.561], [2.518, 5.036, -3.561], [5.036, 0.0, -3.561], [5.036, 2.518, -3.561], [5.036, 5.036, -3.561], [0.0, 1.259, -2.67], [0.0, 3.777, -2.67], [0.0, 6.294, -2.67], [2.518, 1.259, -2.67], [2.518, 3.777, -2.67], [2.518, 6.294, -2.67], [5.036, 1.259, -2.67], [5.036, 3.777, -2.67], [5.036, 6.294, -2.67], [1.259, 6.294, -1.78], [1.259, 1.259, -1.78], [1.259, 3.777, -1.78], [3.777, 6.294, -1.78], [3.777, 1.259, -1.78], [3.777, 3.777, -1.78], [6.294, 6.294, -1.78], [6.294, 1.259, -1.78], [6.294, 3.777, -1.78], [1.259, 7.553, -0.89], [1.259, 2.518, -0.89], [1.259, 5.036, -0.89], [3.777, 7.553, -0.89], [3.777, 2.518, -0.89], [3.777, 5.036, -0.89], [6.294, 7.553, -0.89], [6.294, 2.518, -0.89], [6.294, 5.036, -0.89], [2.518, 5.036, 0.0], [2.518, 0.0, 0.0], [2.518, 2.518, 0.0], [5.036, 5.036, 0.0], [5.036, 0.0, 0.0], [5.036, 2.518, 0.0], [7.553, 5.036, 0.0], [7.553, 0.0, 0.0], [7.553, 2.518, 0.0], [2.518, 6.294, 0.89], [2.518, 1.259, 0.89], [2.518, 3.777, 0.89], [5.036, 6.294, 0.89], [5.036, 1.259, 0.89], [5.036, 3.777, 0.89], [7.553, 6.294, 0.89], [7.553, 1.259, 0.89], [7.553, 3.777, 0.89], [3.777, 3.777, 1.78], [3.777, 6.294, 1.78], [3.777, 1.259, 1.78], [6.294, 3.777, 1.78], [6.294, 6.294, 1.78], [6.294, 1.259, 1.78], [1.259, 3.777, 1.78], [1.259, 6.294, 1.78], [1.259, 1.259, 1.78], [3.777, 5.036, 2.67], [3.777, 7.553, 2.67], [3.777, 2.518, 2.67], [6.294, 5.036, 2.67], [6.294, 7.553, 2.67], [6.294, 2.518, 2.67], [1.259, 5.036, 2.67], [1.259, 7.553, 2.67], [1.259, 2.518, 2.67], [5.036, 2.518, 3.561], [5.036, 5.036, 3.561], [5.036, 0.0, 3.561], [7.553, 2.518, 3.561], [7.553, 5.036, 3.561], [7.553, 0.0, 3.561], [2.518, 2.518, 3.561], [2.518, 5.036, 3.561], [2.518, 0.0, 3.561], [2.519, 6.291, 4.442], [-0.006, 6.292, 4.445], [5.04, 6.292, 4.445], [5.036, 1.263, 4.448], [7.552, 1.264, 4.446], [2.515, 1.266, 4.45], [7.551, 3.775, 4.456], [5.032, 3.774, 4.457], [2.516, 3.77, 4.458], [3.79, 6.289, 5.324], [1.245, 6.292, 5.321], [3.776, 1.261, 5.34], [6.294, 6.295, 5.352], [1.256, 1.262, 5.341], [6.295, 1.259, 5.338], [6.292, 3.779, 5.345], [3.766, 3.763, 5.36], [1.265, 3.761, 5.358], [3.794, 7.548, 6.192], [1.243, -0.004, 6.192], [6.294, 2.524, 6.219], [3.778, 5.019, 6.229], [6.293, 0.012, 6.24], [1.251, 5.019, 6.223], [6.292, 5.033, 6.25], [3.774, 2.508, 6.276], [1.26, 2.509, 6.276], [2.518, 7.522, 7.054], [2.512, 5.174, 7.046], [5.063, 2.521, 7.124], [7.525, 2.521, 7.123], [5.021, 0.008, 7.138], [0.015, 0.008, 7.136], [0.016, 5.046, 7.142], [5.015, 5.046, 7.143], [2.516, 2.358, 7.247], [2.516, 6.314, 7.754], [2.517, 1.056, 7.887], [5.005, 6.313, 7.933], [0.026, 6.314, 7.933], [5.001, 1.302, 7.98], [0.029, 1.302, 7.979], [4.997, 3.77, 7.988], [0.035, 3.77, 7.988], [2.516, 3.088, 8.533], [2.516, 5.041, 9.228], [0.97, 2.609, 9.618], [4.062, 2.609, 9.619], [6.292, 1.148, 9.568], [6.292, 3.984, 9.594], [2.516, 0.538, 9.818], [0.312, 6.321, 9.789], [4.72, 6.32, 9.789], [0.679, 4.399, 11.463], [4.353, 4.398, 11.463], [0.574, 0.624, 11.559], [4.458, 0.624, 11.559], [2.516, 6.308, 11.705], [6.292, 6.254, 11.704], [2.516, 2.496, 11.654], [6.292, 2.521, 11.778], [4.338, 6.306, 13.537], [4.47, 2.533, 13.552], [0.694, 6.306, 13.537], [0.562, 2.533, 13.552], [6.292, 0.582, 13.546], [6.292, 4.42, 13.53], [2.516, 0.637, 13.538], [2.516, 4.347, 13.517], [6.293, 6.289, 15.498], [6.292, 2.509, 15.426], [2.516, 6.289, 15.414], [2.516, 2.509, 15.486], [4.404, 0.621, 15.456], [4.404, 4.396, 15.456], [0.628, 0.621, 15.456], [0.628, 4.396, 15.456], [4.47, 6.306, 17.376], [4.338, 2.534, 17.36], [0.561, 6.306, 17.376], [0.693, 2.534, 17.36], [6.293, 0.637, 17.375], [6.293, 4.347, 17.395], [2.516, 0.582, 17.367], [2.516, 4.42, 17.383]]}}, {"contact_face": "(100)", "contact_strains_percent": [4.5, 4.5], "area_angstrom2": 31.7, "formula": "C90Ir20N10V8", "electron_barrier_eV": 3.15, "hole_barrier_eV": 2.14, "interface_energy_J_per_m2": 3.82, "k_mesh": [6, 6, 1], "largest_force_eV_per_angstrom": 0.252, "relaxation_settled": true, "thickest_mixed_layer_angstrom": 0.0, "contact_atoms": 28, "contact_atoms_over_3.6_angstrom_from_the_semiconductors": 20, "structure_from_the_learned_potential": {"lattice_angstrom": [[2.518, 5.035, 0.0], [-5.035, 2.518, 0.0], [-1.254, 2.525, 31.304]], "species": ["Ir", "Ir", "Ir", "Ir", "V", "V", "Ir", "Ir", "N", "N", "N", "N", "N", "C", "C", "C", "C", "C", "C", "C", "C", "C", "C", "C", "C", "C", "C", "C", "C", "C", "C", "C", "C", "C", "C", "C", "C", "C", "C", "C", "C", "C", "C", "C", "C", "C", "C", "C", "C", "C", "C", "C", "C", "C", "C", "C", "C", "C", "C", "C", "C", "C", "C", "C", "C", "C", "C", "C", "C", "C", "C", "C", "C", "C", "C", "C", "C", "C", "C", "C", "C", "C", "C", "C", "C", "C", "C", "C", "C", "C", "C", "C", "C", "C", "C", "C", "C", "C", "C", "C", "C", "C", "C", "N", "N", "N", "N", "N", "Ir", "Ir", "V", "V", "Ir", "Ir", "Ir", "Ir", "V", "V", "Ir", "Ir", "Ir", "Ir", "Ir", "Ir", "V", "V", "Ir", "Ir"], "cartesian_positions_angstrom": [[-0.027, 5.068, -12.599], [-3.801, 3.825, -12.489], [-1.284, 2.549, -12.356], [-2.526, 6.347, -12.191], [-0.15, 0.901, -10.476], [-2.377, 4.106, -10.475], [0.233, 3.692, -10.428], [-0.241, 6.398, -10.42], [-3.783, 3.78, -8.921], [-1.234, 3.775, -8.884], [-1.288, 1.268, -8.883], [1.311, 3.774, -8.795], [-1.315, 6.305, -8.787], [-1.26, 2.52, -8.028], [-3.776, 5.037, -8.016], [-3.787, 2.526, -8.014], [-1.256, 5.051, -7.999], [1.247, 5.024, -7.999], [-2.52, 2.528, -7.124], [-0.004, 2.512, -7.123], [-2.52, 5.02, -7.114], [-0.005, 5.039, -7.106], [-0.005, 0.021, -7.113], [-2.523, 6.297, -6.232], [-2.516, 1.264, -6.228], [-0.002, 3.776, -6.23], [-2.516, 3.776, -6.226], [-0.005, 1.264, -6.227], [-1.261, 6.298, -5.345], [1.256, 3.777, -5.338], [-1.259, 3.776, -5.337], [-3.78, 3.774, -5.338], [-1.26, 1.265, -5.336], [1.26, 2.517, -4.451], [-3.78, 2.516, -4.45], [-1.257, 5.039, -4.452], [-1.256, 2.521, -4.448], [1.258, 5.038, -4.45], [0.0, 5.036, -3.561], [-2.518, 2.518, -3.561], [-2.518, 5.036, -3.561], [0.0, 0.0, -3.561], [0.0, 2.518, -3.561], [0.0, 6.294, -2.67], [-2.518, 3.777, -2.67], [-2.518, 6.294, -2.67], [0.0, 1.259, -2.67], [0.0, 3.777, -2.67], [1.259, 3.777, -1.78], [-1.259, 1.259, -1.78], [-1.259, 3.777, -1.78], [-1.259, 6.294, -1.78], [-3.777, 3.777, -1.78], [1.259, 5.036, -0.89], [-1.259, 2.518, -0.89], [-1.259, 5.036, -0.89], [-3.777, 2.518, -0.89], [1.259, 2.518, -0.89], [-2.518, 5.036, 0.0], [0.0, 0.0, 0.0], [0.0, 2.518, 0.0], [0.0, 5.036, 0.0], [-2.518, 2.518, 0.0], [-2.518, 6.294, 0.89], [0.0, 1.259, 0.89], [0.0, 3.777, 0.89], [-2.518, 1.259, 0.89], [-2.518, 3.777, 0.89], [-1.259, 3.777, 1.78], [-1.259, 6.294, 1.78], [-3.777, 3.777, 1.78], [1.259, 3.777, 1.78], [-1.259, 1.259, 1.78], [-1.259, 5.036, 2.67], [-3.777, 2.518, 2.67], [1.259, 2.518, 2.67], [1.259, 5.036, 2.67], [-1.259, 2.518, 2.67], [0.0, 2.518, 3.561], [0.0, 5.036, 3.561], [-2.518, 2.518, 3.561], [-2.518, 5.036, 3.561], [0.0, 0.0, 3.561], [-2.518, 3.776, 4.447], [0.002, 6.294, 4.449], [-2.517, 6.295, 4.447], [0.005, 1.26, 4.45], [0.003, 3.775, 4.448], [-1.259, 6.285, 5.342], [-1.262, 3.775, 5.332], [-3.77, 3.776, 5.341], [1.262, 3.774, 5.339], [-1.257, 1.252, 5.342], [-3.771, 2.512, 6.219], [-1.257, 2.531, 6.223], [1.265, 5.014, 6.222], [-1.254, 5.027, 6.232], [-3.771, 5.043, 6.234], [-5.027, 2.539, 7.11], [-2.52, 2.504, 7.116], [0.012, 5.034, 7.126], [0.0, 2.527, 7.129], [-2.508, 5.037, 7.145], [-0.054, 1.272, 7.902], [-2.46, 1.252, 7.905], [-2.548, 3.784, 7.995], [-2.476, 6.297, 7.99], [0.004, 3.779, 8.029], [-4.01, 3.881, 9.53], [-1.018, 6.211, 9.541], [1.401, 4.097, 9.575], [-1.402, 3.416, 9.584], [-1.262, 1.315, 11.305], [-2.538, 5.067, 11.47], [-0.021, 3.833, 11.6], [-3.8, 2.556, 11.709], [-1.902, 3.052, 13.332], [1.91, 4.427, 13.358], [-0.594, 5.676, 13.344], [0.559, 1.99, 13.342], [-2.535, 5.091, 15.208], [-1.27, 1.302, 15.208], [-0.027, 3.819, 15.208], [-3.785, 2.569, 15.208], [-1.905, 3.058, 17.077], [1.913, 4.432, 17.049], [-0.592, 5.675, 17.074], [0.561, 1.989, 17.074]]}, "structure_relaxed_in_r2scan": {"lattice_angstrom": [[2.518, 5.035, 0.0], [-5.035, 2.518, 0.0], [-1.254, 2.524, 31.195]], "species": ["Ir", "Ir", "Ir", "Ir", "V", "V", "Ir", "Ir", "N", "N", "N", "N", "N", "C", "C", "C", "C", "C", "C", "C", "C", "C", "C", "C", "C", "C", "C", "C", "C", "C", "C", "C", "C", "C", "C", "C", "C", "C", "C", "C", "C", "C", "C", "C", "C", "C", "C", "C", "C", "C", "C", "C", "C", "C", "C", "C", "C", "C", "C", "C", "C", "C", "C", "C", "C", "C", "C", "C", "C", "C", "C", "C", "C", "C", "C", "C", "C", "C", "C", "C", "C", "C", "C", "C", "C", "C", "C", "C", "C", "C", "C", "C", "C", "C", "C", "C", "C", "C", "C", "C", "C", "C", "C", "N", "N", "N", "N", "N", "Ir", "Ir", "V", "V", "Ir", "Ir", "Ir", "Ir", "V", "V", "Ir", "Ir", "Ir", "Ir", "Ir", "Ir", "V", "V", "Ir", "Ir"], "cartesian_positions_angstrom": [[-0.014, 5.042, -12.592], [-3.782, 3.789, -12.48], [-1.268, 2.526, -12.359], [-2.52, 6.32, -12.106], [-0.164, 0.923, -10.483], [-2.367, 4.102, -10.478], [0.193, 3.654, -10.425], [-0.195, 6.419, -10.424], [-3.782, 3.777, -8.925], [-1.229, 3.766, -8.872], [-1.293, 1.265, -8.872], [1.314, 3.775, -8.798], [-1.317, 6.294, -8.799], [-1.263, 2.515, -8.022], [-3.778, 5.038, -8.021], [-3.788, 2.515, -8.024], [-1.25, 5.049, -8.004], [1.241, 5.019, -8.0], [-2.526, 2.526, -7.126], [-0.004, 2.508, -7.124], [-2.52, 5.017, -7.117], [-0.006, 5.035, -7.106], [-0.005, 0.017, -7.115], [-2.525, 6.292, -6.234], [-2.517, 1.262, -6.229], [0.001, 3.773, -6.228], [-2.518, 3.772, -6.224], [-0.007, 1.263, -6.224], [-1.261, 6.295, -5.346], [1.255, 3.77, -5.336], [-1.257, 3.773, -5.339], [-3.781, 3.772, -5.337], [-1.263, 1.261, -5.335], [1.261, 2.512, -4.448], [-3.778, 2.513, -4.451], [-1.259, 5.035, -4.454], [-1.258, 2.518, -4.449], [1.258, 5.034, -4.452], [0.0, 5.036, -3.561], [-2.518, 2.518, -3.561], [-2.518, 5.036, -3.561], [0.0, 0.0, -3.561], [0.0, 2.518, -3.561], [0.0, 6.294, -2.67], [-2.518, 3.777, -2.67], [-2.518, 6.294, -2.67], [0.0, 1.259, -2.67], [0.0, 3.777, -2.67], [1.259, 3.777, -1.78], [-1.259, 1.259, -1.78], [-1.259, 3.777, -1.78], [-1.259, 6.294, -1.78], [-3.777, 3.777, -1.78], [1.259, 5.036, -0.89], [-1.259, 2.518, -0.89], [-1.259, 5.036, -0.89], [-3.777, 2.518, -0.89], [1.259, 2.518, -0.89], [-2.518, 5.036, 0.0], [0.0, 0.0, 0.0], [0.0, 2.518, 0.0], [0.0, 5.036, 0.0], [-2.518, 2.518, 0.0], [-2.518, 6.294, 0.89], [0.0, 1.259, 0.89], [0.0, 3.777, 0.89], [-2.518, 1.259, 0.89], [-2.518, 3.777, 0.89], [-1.259, 3.777, 1.78], [-1.259, 6.294, 1.78], [-3.777, 3.777, 1.78], [1.259, 3.777, 1.78], [-1.259, 1.259, 1.78], [-1.259, 5.036, 2.67], [-3.777, 2.518, 2.67], [1.259, 2.518, 2.67], [1.259, 5.036, 2.67], [-1.259, 2.518, 2.67], [0.0, 2.518, 3.561], [0.0, 5.036, 3.561], [-2.518, 2.518, 3.561], [-2.518, 5.036, 3.561], [0.0, 0.0, 3.561], [-2.517, 3.778, 4.45], [-0.004, 6.295, 4.451], [-2.518, 6.293, 4.448], [0.002, 1.259, 4.449], [-0.003, 3.776, 4.451], [-1.262, 6.294, 5.342], [-1.262, 3.783, 5.34], [-3.776, 3.782, 5.338], [1.261, 3.778, 5.34], [-1.259, 1.263, 5.344], [-3.776, 2.522, 6.217], [-1.264, 2.538, 6.227], [1.26, 5.025, 6.228], [-1.259, 5.03, 6.233], [-3.776, 5.045, 6.234], [-5.023, 2.537, 7.114], [-2.531, 2.507, 7.115], [0.002, 5.044, 7.132], [-0.005, 2.52, 7.133], [-2.515, 5.036, 7.135], [-0.054, 1.264, 7.91], [-2.463, 1.262, 7.912], [-2.553, 3.788, 7.988], [-2.478, 6.289, 7.985], [-0.004, 3.782, 8.037], [-3.969, 3.907, 9.537], [-1.061, 6.177, 9.541], [1.413, 4.107, 9.589], [-1.419, 3.447, 9.596], [-1.256, 1.293, 11.218], [-2.524, 5.049, 11.472], [-0.001, 3.796, 11.594], [-3.787, 2.531, 11.704], [-1.896, 3.06, 13.324], [1.899, 4.487, 13.342], [-0.563, 5.656, 13.298], [0.566, 1.935, 13.304], [-2.52, 5.061, 15.154], [-1.262, 1.279, 15.154], [-0.019, 3.787, 15.154], [-3.768, 2.536, 15.155], [-1.894, 3.058, 16.984], [1.898, 4.488, 16.966], [-0.562, 5.655, 17.01], [0.566, 1.936, 17.004]]}}], "notes_on_the_results": {"notes": ["the search could add or remove atoms at the chemical potentials given, as if from a reservoir, and the interface energy includes what that gained; had the two crystals been their only source, with pure elements left over, the same cells would give 4.55 J/m², or less if those elements reacted in turn"]}, "run_times": ["structure search with the learned potential PET-MAD, 4 runs (116 to 254 atoms): 1,069 to 2,412 s each on 16 vCPUs (AMD EPYC).", "r²SCAN relaxation in our DFT code, 2 runs (128 to 254 atoms): 125 to 752 s each on 16 vCPUs (AMD EPYC).", "r²SCAN single point in our DFT code, 2 runs (128 to 254 atoms): 451 to 2,852 s each on 16 vCPUs (AMD EPYC, Intel Xeon)."]}